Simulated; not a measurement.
{"formula": "ZnInGaO4", "space_group": "R3m", "property": "a dopant's or impurity's charge states, levels and formation energy", "of": {"defect": "Cr on In's site"}, "series": ["Guests on In's site in ZnInGaO4 (R3m)", "Cr on In's site in different crystals"], "results": {"r²SCAN": {"method": {"name": "r²SCAN supercell at one k-point, searched from several starting structures in PBEsol, corrected for its size, and set against HSE06's band edges", "program": "VASP 6.6.1 for the supercells and the alignment of the band edges, and our DFT code for the host's permittivities, gap in HSE06 and competing phases, with our own scripts for the search, the relaxations and the size correction", "known_error": "As it's run here, against 45 measured levels of 3d metals on a site (19 in Si or Ge), this method was 0.21 eV off on average, or 17% of the gap (101% at worst), and mostly too high, where guessing mid-gap is 24% off. Any that it didn't find in the gap (8) count as at its edge. That missed our pass mark, since it often mistook the change from one guest to another. As it's run here, 30 levels of 3d metals were 0.19 eV from measured ones on average, or 22% of their mean depth, and mostly too high. Any that it didn't find in the gap (1) count as at its edge. The tests of the method as it's run here weren't blind: the calculation, and our rules for which values count, were refined after results on those cases had been seen, though nothing was fitted to them. With earlier builds and no larger supercell, a blind test passed our mark on 28 levels of Ti to Cu, nearly all in tetrahedral semiconductors, whose depths were 0.18 eV from measured ones on average (21% of the mean depth), though both in gaps of over 3.5 eV were 0.8 eV too high. Formation energies were checked only for 8 interstitial 3d metals in Si, and were 0.43 eV (16%) from measured ones on average, and mostly too low.", "formation_energies": "They are VASP's, and aren't shifted to our DFT code's, since no repeat in that code gave one. Only one of the host's elements is set by our DFT code's formation energy of the host. VASP's PAW files here are lighter, and on 247 binary compounds such files' formation energies differed from our DFT code's by 2% on average, but by up to 0.6 eV an ion in oxides."}, "values": {"stable_charges": null, "transition_levels": null, "formation_energy_with_fermi_level_at_valence_band_top_eV": null, "formation_energy_with_fermi_level_in_mid_gap_eV": null}}, "HSE06": {"method": {"name": "HSE06 supercell at one k-point, with the atoms relaxed from where r²SCAN left them after a search in PBEsol, and also from where the other hybrid did, and corrected for its size", "program": "Our DFT code, after the semilocal runs in VASP 6.6.1, with our own scripts for the search, the relaxations and the size correction", "known_error": "As it's run here, against 45 measured levels of 3d metals on a site (19 in Si or Ge), this method was 0.18 eV off on average, or 16% of the gap (101% at worst), where guessing mid-gap is 24% off. Any that it didn't find in the gap (7) count as at its edge. That missed our pass mark, since it often mistook the change from one guest to another. As it's run here, 30 levels of 3d metals were 0.18 eV from measured ones on average, or 21% of their mean depth. Any that it didn't find in the gap (5) count as at its edge. The tests of the method as it's run here weren't blind: the calculation, and our rules for which values count, were refined after results on those cases had been seen, though nothing was fitted to them."}, "values": {"stable_charges": null, "transition_levels": null}}, "DD-RSH-CAM": {"method": {"name": "DD-RSH-CAM supercell at one k-point, with the atoms relaxed from where r²SCAN left them after a search in PBEsol, and also from where the other hybrid did, and corrected for its size", "program": "Our DFT code, after the semilocal runs in VASP 6.6.1, with our own scripts for the search, the relaxations and the size correction", "known_error": "As it's run here, against 42 measured levels of 3d metals on a site (19 in Si or Ge), this method was 0.23 eV off on average, or 19% of the gap (89% at worst), where guessing mid-gap is 24% off. Any that it didn't find in the gap (7) count as at its edge. That missed our pass mark, since it often mistook the change from one guest to another. It gave no value for 3 more. As it's run here, 27 levels of 3d metals were 0.44 eV from measured ones on average, or 51% of their mean depth. We count that as a miss. Any that it didn't find in the gap (7) count as at its edge. It gave no value for 3 more, which may be the harder ones. The tests of the method as it's run here weren't blind: the calculation, and our rules for which values count, were refined after results on those cases had been seen, though nothing was fitted to them."}, "values": {"stable_charges": null, "transition_levels": null}}}, "explaining_quantities": {"about": "These are for the first supercell, and the charges that came out stable, except those whose energy is only an estimate. Each functional relaxes from the last one's structure, and stops once it's predicted to gain under 8 meV more (16 in r²SCAN, after its first step), so distances may be a few hundredths of an Å off its own minimum, or still the last one's. One k-point can split bonds that should be equal, by as much as 6% for a soft centre in a narrow gap, and so a splitting of that size doesn't show a real distortion. A guest's move off its site may be false too. Orbitals are Kohn–Sham ones at the supercell's one k-point, which misses the band edges, and count from that functional's own valence-band top with no correction for the cell's charge, so they aren't transition levels. The nearest atoms needn't all be bonded.", "host_band_edges_on_r²SCAN's_structure_with_the_mean_potentials_aligned": {"r²SCAN": {"valence_band_top_eV": 0.0, "conduction_band_bottom_eV": 1.76}, "HSE06": {"valence_band_top_eV": -0.96, "conduction_band_bottom_eV": 2.07}}, "r²SCAN": {"moments_and_shares": "within VASP's atomic spheres", "nearest_atoms_of_the_replaced_atom_Å": {"O": [2.18, 2.19, 2.19, 2.19, 2.19, 2.19]}, "by_charge": {"+3": {"is_settled": false, "nearest_atoms_Å": {"O": [1.74, 1.74, 1.74, 2.03, 2.04, 2.12]}, "guest_off_its_site_Å": 0.25, "largest_move_of_a_host_atom_Å": 0.38, "the_cell's_moment_μB": 0, "highest_filled_orbital": {"eV": -0.14, "percent_on_the_guest": 0}, "lowest_empty_orbital": {"eV": 0.44, "percent_on_the_guest": 66}}, "+2": {"is_settled": false, "nearest_atoms_Å": {"O": [1.74, 1.87, 1.88, 2.0, 2.02, 2.11]}, "guest_off_its_site_Å": 0.17, "largest_move_of_a_host_atom_Å": 0.36, "the_cell's_moment_μB": 1, "moment_on_the_guest_μB": 1.27, "highest_filled_orbital": {"eV": -0.14, "percent_on_the_guest": 2}, "lowest_empty_orbital": {"eV": 0.31, "percent_on_the_guest": 63}}, "+1": {"is_settled": false, "nearest_atoms_Å": {"O": [1.93, 1.94, 1.96, 1.96, 2.02, 2.03]}, "guest_off_its_site_Å": 0.01, "largest_move_of_a_host_atom_Å": 0.26, "the_cell's_moment_μB": 2, "moment_on_the_guest_μB": 1.96, "highest_filled_orbital": {"eV": -0.14, "percent_on_the_guest": 10}, "lowest_empty_orbital": {"percent_on_the_guest": 73}}, "0": {"is_settled": false, "nearest_atoms_Å": {"O": [2.04, 2.04, 2.04, 2.04, 2.05, 2.06]}, "guest_off_its_site_Å": 0.02, "largest_move_of_a_host_atom_Å": 0.15, "the_cell's_moment_μB": 3, "moment_on_the_guest_μB": 2.68, "highest_filled_orbital": {"eV": 0.4, "percent_on_the_guest": 75}, "lowest_empty_orbital": {"eV": 2.74, "percent_on_the_guest": 1}}}}, "HSE06": {"moments_and_shares": "Hirshfeld's and Voronoi's, in our DFT code", "nearest_atoms_of_the_replaced_atom_Å": {"O": [2.18, 2.18, 2.18, 2.18, 2.19, 2.19]}, "by_charge": {"+1": {"is_settled": false, "nearest_atoms_Å": {"O": [1.92, 1.92, 1.95, 1.95, 2.01, 2.03]}, "guest_off_its_site_Å": 0.0, "largest_move_of_a_host_atom_Å": 0.27, "the_cell's_moment_μB": 2, "moment_on_the_guest_μB": 1.99, "highest_filled_orbital": {"eV": -0.16, "percent_on_the_guest": 1}, "lowest_empty_orbital": {"eV": 2.11, "percent_on_the_guest": 73}}, "0": {"is_settled": false, "nearest_atoms_Å": {"O": [2.04, 2.04, 2.05, 2.05, 2.05, 2.06]}, "guest_off_its_site_Å": 0.01, "largest_move_of_a_host_atom_Å": 0.14, "the_cell's_moment_μB": 3, "moment_on_the_guest_μB": 2.84, "highest_filled_orbital": {"eV": 0.04, "percent_on_the_guest": 44}, "lowest_empty_orbital": {"eV": 4.07, "percent_on_the_guest": 1}}}}, "DD-RSH-CAM": {"moments_and_shares": "Hirshfeld's and Voronoi's, in our DFT code", "nearest_atoms_of_the_replaced_atom_Å": {"O": [2.18, 2.18, 2.18, 2.18, 2.19, 2.19]}, "by_charge": {"+2": {"is_settled": false, "nearest_atoms_Å": {"O": [1.86, 1.87, 1.94, 1.96, 1.99, 2.0]}, "guest_off_its_site_Å": 0.11, "largest_move_of_a_host_atom_Å": 0.46, "the_cell's_moment_μB": 1, "moment_on_the_guest_μB": 2.02, "highest_filled_orbital": {"eV": -0.08, "percent_on_the_guest": 0}, "lowest_empty_orbital": {"eV": 3.71, "percent_on_the_guest": 2}}, "+1": {"is_settled": false, "nearest_atoms_Å": {"O": [1.91, 1.92, 1.94, 1.95, 2.0, 2.01]}, "guest_off_its_site_Å": 0.0, "largest_move_of_a_host_atom_Å": 0.28, "the_cell's_moment_μB": 2, "moment_on_the_guest_μB": 2.04, "highest_filled_orbital": {"eV": -0.1, "percent_on_the_guest": 0}, "lowest_empty_orbital": {"eV": 4.16, "percent_on_the_guest": 76}}, "0": {"is_settled": false, "nearest_atoms_Å": {"O": [2.05, 2.05, 2.05, 2.05, 2.05, 2.06]}, "guest_off_its_site_Å": 0.01, "largest_move_of_a_host_atom_Å": 0.14, "the_cell's_moment_μB": 3, "moment_on_the_guest_μB": 2.87, "highest_filled_orbital": {"eV": -0.06, "percent_on_the_guest": 1}, "lowest_empty_orbital": {"eV": 5.55, "percent_on_the_guest": 1}}}}}, "structure": {"host": {"relaxed_in": "r²SCAN", "relaxed_by": "our DFT code", "cell": {"a": 3.311, "c": 25.765}, "sites": [["Zn", "3a", 0, 0, 0], ["In", "3a", 0, 0, 0.2157], ["Ga", "3a", 0, 0, 0.4317], ["O", "3a", 0, 0, 0.0977], ["O", "3a", 0, 0, 0.3553], ["O", "3a", 0, 0, 0.5074], ["O", "3a", 0, 0, 0.9235]], "starting_structure": "a calculated one from the Materials Project"}, "defect_in_r²SCAN": {"supercell_vectors_Å": [[-4.966, -8.601, 0.0], [4.966, -8.601, 0.0], [-1.655, -4.779, 8.588]], "the_16_nearest_atoms_from_the_guest_by_charge_Å": {"+3, not settled": [["O", -1.32, 0.77, 0.82], ["O", 0.04, -1.55, 0.79], ["O", 1.36, 0.75, 0.78], ["O", -1.39, -0.82, -1.24], ["O", 0.02, 1.62, -1.24], ["O", 1.48, -0.84, -1.26], ["In", -3.3, -0.04, -0.36], ["In", -1.61, 2.89, -0.36], ["In", -1.66, -2.87, -0.34], ["In", 1.67, 2.88, -0.34], ["In", 1.73, -2.86, -0.39], ["O", 0.08, -0.03, 3.37], ["In", 3.35, -0.05, -0.39], ["Zn", 0.04, -1.92, 2.85], ["Zn", 1.69, 0.94, 2.85], ["O", 0.03, -0.01, -3.46]], "+2, not settled": [["O", -1.29, 0.74, 0.9], ["O", 1.47, 0.76, 0.87], ["O", 0.08, -1.66, 0.87], ["O", 0.06, 1.63, -1.16], ["O", -1.4, -0.88, -1.16], ["O", 1.5, -0.87, -1.19], ["In", -1.58, 2.87, -0.26], ["In", -3.28, -0.08, -0.26], ["In", 1.7, 2.82, -0.19], ["In", -1.59, -2.89, -0.19], ["In", 1.72, -2.86, -0.23], ["In", 3.34, -0.06, -0.23], ["O", 0.05, -0.03, -3.36], ["Zn", 0.08, -1.93, 2.87], ["Zn", 1.71, 0.89, 2.88], ["O", 0.09, -0.06, 3.49]], "+1, not settled": [["O", 0.01, -1.65, 0.99], ["O", 1.45, 0.82, 0.99], ["O", -0.03, 1.66, -1.03], ["O", -1.46, -0.81, -1.03], ["O", -1.5, 0.87, 1.03], ["O", 1.5, -0.87, -1.06], ["O", 0.0, 0.0, -3.2], ["In", 3.29, -0.01, -0.04], ["In", 1.66, -2.84, -0.04], ["In", -1.66, -2.84, -0.03], ["In", -3.29, 0.02, -0.01], ["In", -1.66, 2.84, -0.01], ["In", 1.64, 2.86, -0.03], ["Zn", 1.61, 0.93, 2.98], ["Zn", -0.01, -1.87, 2.98], ["Zn", -1.64, 0.94, 3.02]], "0, not settled": [["O", 0.01, -1.77, 1.02], ["O", 1.53, 0.88, 1.02], ["O", -0.01, 1.76, -1.04], ["O", -1.53, -0.88, -1.04], ["O", -1.53, 0.88, 1.04], ["O", 1.53, -0.89, -1.05], ["O", 0.0, 0.0, -3.16], ["In", -1.64, 2.84, 0.0], ["In", -3.27, 0.0, 0.0], ["In", -1.64, -2.84, 0.0], ["In", 1.64, 2.84, 0.0], ["In", 1.64, -2.84, 0.0], ["In", 3.28, -0.01, 0.0], ["Zn", 1.63, 0.94, 2.99], ["Zn", 0.0, -1.89, 2.99], ["Ga", 0.0, 1.89, -3.0]]}}}, "notes": {"on all the methods": ["Charges from +3 to −1 were calculated, in a supercell of 63 atoms whose images lie 9.9 Å apart. There, at one mean-value k-point, away from Γ, VASP relaxed 33 defect structures with PBEsol, and then, with r²SCAN, the best at each charge that the defect held. A relaxation stops, often at its first step in the second functional, once it is predicted to gain under 4 meV more in the first or 8 meV in the second (16 after its first step), and that gain is counted. One that runs out of steps may have up to 50 meV left. The size correction (after Kumagai and Oba) uses a static permittivity of 9.4 to 13.0 by axis.", "Only the nearest neighbours are listed, so longer bonds may be left out.", "Every value leaves out spin–orbit coupling, which in r²SCAN narrows the host's gap by 0.02 eV (1%).", "The host was relaxed with its symmetry kept. On a coarser k-mesh that both codes took, VASP's gap with the supercell's PAW files differs from our DFT code's in HSE06 by −0.051 eV (−1.7%), and in DD-RSH-CAM by −0.065 eV (−1.5%). The conduction-band bottom is set by our DFT code's gap, so depths below it from VASP's cells would change by as much against VASP's own.", "DD-RSH-CAM's share of exact exchange comes from the electronic permittivity in r²SCAN, and wasn't made self-consistent. Fitted to the screening in the random-phase approximation on r²SCAN's bands, its inverse range is 1.45 Å⁻¹.", "The search can miss a lower structure. In the quickest 59 settled defects of a random sample, twelve further random starting structures at each charge that they held lowered the least energy at some Fermi level by over 0.1 eV in 8, in r²SCAN's first supercell, and by up to 1.3 eV (26% of that gap). This record's search had no such random structures.", "To scale any error here, 0.1 eV is 3.3% of this crystal's gap in HSE06. The tests and other runs of ours that the methods' notes cite mostly used earlier builds of the programs."], "on r²SCAN": ["The band edges are HSE06's, by our DFT code, 3.0 eV apart, with the top placed by VASP. Aligned by the mean electrostatic potential, HSE06's valence-band top lies 0.96 eV below r²SCAN's, and its conduction-band bottom 0.32 eV above r²SCAN's, whose gap is 1.76 eV with the supercell's settings. Unless it is said below, a deep level stays put while those edges move, so its depth changes by that edge's shift.", "The defect's levels aren't settled, since at a charge of −1 a run didn't finish or didn't settle.", "The study goes on without counting those runs of the defect, so none of the numbers below is settled. That leaves no calculated state at a charge of −1, though one there may be stable. It may lie far lower, so any formation energy below may be far too high, and any charge beyond those that were calculated is a guess. As the Fermi level rises through the gap, the defect's charge goes from +3 to +2, then +1, then 0. (+3/+2) lies 0.07 eV above the valence-band top and 2.96 eV below the conduction-band bottom. (+2/+1) lies 0.44 eV above the valence-band top and 2.58 eV below the conduction-band bottom. (+1/0) lies 1.15 eV above the valence-band top and 1.88 eV below the conduction-band bottom.", "At a charge of +3, it has 6 O at 1.74 to 2.12 Å, where In had 6 O at 2.19 Å, and lies 0.3 Å off the site. At a charge of +2, with one unpaired electron and 76% of the atoms' spin on one Cr, it has 6 O at 1.74 to 2.11 Å, where In had 6 O at 2.19 Å. At a charge of +1, with two unpaired electrons and 89% of the atoms' spin on one Cr, it has 6 O at 1.93 to 2.03 Å, where In had 6 O at 2.19 Å. At a charge of 0, with three unpaired electrons and 95% of the atoms' spin on one Cr, it has 6 O at 2.05 Å, where In had 6 O at 2.19 Å.", "Formation energy, not settled: 0.61 eV with the Fermi level in mid-gap (−1.04 eV at the valence-band top and 0.61 eV at the conduction-band bottom), under the conditions of growth that favour the defect most, with chemical potentials, counted from the elements at 0 K, of −1.77 eV for Cr and −0.02 eV for In, in equilibrium with solid ZnO from the Materials Project, solid In₂O₃ from the Materials Project and solid ZnCr₂O₄ from the Materials Project. Where the energy is below zero, the defect would form until it had moved the Fermi level. These energies put the crystal 22 meV per atom above its competing phases of other formulas, which is within the functional's error, so it is taken as level with them, which narrows the chemical potentials' range or fixes them.", "At a charge of +1 the defect can capture an electron from the conduction-band bottom, which frees 1.88 eV. Its luminescence isn't settled, since its levels aren't, so these numbers are only for information. The atoms then move, by 1.3 amu^½ Å in mass-weighted distance, and give 0.82 eV to phonons, so the emission peaks at 1.06 eV. Of that relaxation, 0.31 eV is the correction for the cell's size, mostly for the ions' polarisation beyond it. The motion and its forces are only those within the cell. By the forces that set off that motion, the phonons' mean energy is 66 meV, and so the Huang–Rhys factor is 12. That makes the band 0.55 eV wide at half its height in the cold, and 0.59 eV at 300 K. The two states' parabolas cross 0.34 eV up, which is the classical barrier to capture without light. Any error in HSE06's gap passes into these energies.", "At a charge of +1 at least one starting structure didn't settle, or moved atoms too far out for this cell, and is left out. Where Cr has a partly filled d or f shell, its levels are less sure, since r²SCAN misplaces such a shell. That near the valence-band top, and at so high a charge, (+3/+2) may not lie in the gap at all, given the error of the correction for the cell's size.", "The chemical potentials rest on energies at 0 K in r²SCAN, by our DFT code, of the elements, the host and any competing phases, each relaxed within its symmetry and searched for lower magnetic states in small cells. Those phases were picked from lists of known and predicted crystals by earlier calculations and learned potentials' estimates, so one may have been missed. Unmeasured cells that seem to be only the host with a little of the guest weren't counted.", "The formation energy depends only on the difference between the two chemical potentials, and other pairs may give the same."], "on HSE06": ["The defect's levels aren't settled, since at a charge of −1 a run didn't finish or didn't settle. The study goes on without counting those runs of the defect, so none of the numbers below is settled. That leaves no calculated state at a charge of −1, though one there may be stable. It may lie far lower, so any formation energy below may be far too high, and any charge beyond those that were calculated is a guess.", "Our DFT code then relaxed the perfect cell and five of the defect's structures in HSE06, on the same lattice. The perfect cell's atoms moved by up to 0.01 Å, which gained 0.02 eV, and the defect's structures were given the same moves beforehand. The valence-band top and the gap of 3.06 eV are HSE06's by our DFT code for the crystal's own cell, whose atoms were relaxed likewise, but on a k-mesh and with its symmetry kept. That widened the gap by 0.03 eV.", "At each structure's end our DFT code searched for a lower electronic state, with the net spin free. The atoms were held in that search, so it can miss a state that is lower only once they have moved. For the states that count it found none more than 0.03 eV lower.", "At a charge of +2 the defect was also relaxed from the structure and spin that it has in DD-RSH-CAM, which gave no clearly lower state that it holds tightly.", "As the Fermi level rises through the gap, the defect's charge goes from +1 to 0. (+1/0) lies 0.73 eV above the valence-band top and 2.33 eV below the conduction-band bottom.", "Counting from the valence-band top, the study from r²SCAN's energies, in HSE06's gap of 3.03 eV on r²SCAN's structure, has (+3/+2) at 0.07 eV; (+2/+1) at 0.44 eV; (+1/0) at 1.15 eV.", "At a charge of +1, with two unpaired electrons and 94% of the atoms' spin on one Cr, it has 6 O at 1.92 to 2.03 Å, where In had 6 O at 2.18 Å. At a charge of 0, with three unpaired electrons and 95% of the atoms' spin on one Cr, it has 6 O at 2.05 Å, where In had 6 O at 2.18 Å.", "The defect's own relaxation in HSE06 gained 0.26 eV at +3, 0.14 eV at +2, 0.02 eV at +1 and 0.02 eV at 0.", "At a charge of +1 the defect can capture an electron from the conduction-band bottom, which frees 2.33 eV. Its luminescence isn't settled, since its levels aren't, so these numbers are only for information. The atoms then move, by 1.4 amu^½ Å in mass-weighted distance, and give 0.94 eV to phonons, so the emission peaks at 1.39 eV. Of that relaxation, 0.32 eV is the correction for the cell's size, mostly for the ions' polarisation beyond it. The motion and its forces are only those within the cell. By the forces that set off that motion, the phonons' mean energy is 69 meV, and so the Huang–Rhys factor is 14. That makes the band 0.60 eV wide at half its height in the cold, and 0.64 eV at 300 K. The two states' parabolas cross 0.51 eV up, which is the classical barrier to capture without light. Any error in HSE06's gap passes into these energies.", "At a charge of +1 at least one starting structure didn't settle, or moved atoms too far out for this cell, and is left out. Where Cr has a partly filled d or f shell, its levels are less sure, since its starting structures and spins come from semilocal functionals, and a hybrid too can misplace such a shell."], "on DD-RSH-CAM": ["The defect's levels aren't settled, since at a charge of −1 a run didn't finish or didn't settle. The study goes on without counting those runs of the defect, so none of the numbers below is settled. That leaves no calculated state at a charge of −1, though one there may be stable. It may lie far lower, so any formation energy below may be far too high, and any charge beyond those that were calculated is a guess.", "Our DFT code then relaxed the perfect cell and five of the defect's structures in DD-RSH-CAM, on the same lattice. The perfect cell's atoms moved by up to 0.02 Å, which gained 0.06 eV, and the defect's structures were given the same moves beforehand. The valence-band top and the gap of 4.49 eV are DD-RSH-CAM's by our DFT code for the crystal's own cell, whose atoms were relaxed likewise, but on a k-mesh and with its symmetry kept. That widened the gap by 0.06 eV. DD-RSH-CAM's share of exact exchange falls from 100% at short range to 24% at long range, which is the inverse of the crystal's electronic permittivity, and is half way between at 0.3 Å.", "At each structure's end our DFT code searched for a lower electronic state, with the net spin free. The atoms were held in that search, so it can miss a state that is lower only once they have moved. For the states that count it found none more than 0.03 eV lower.", "At a charge of +2 the defect was also relaxed from the structure and spin that it has in HSE06, which gave no clearly lower state that it holds tightly.", "As the Fermi level rises through the gap, the defect's charge goes from +2 to +1, then 0. (+2/+1) lies 0.93 eV above the valence-band top and 3.56 eV below the conduction-band bottom. (+1/0) lies 1.04 eV above the valence-band top and 3.45 eV below the conduction-band bottom.", "Counting from the valence-band top, the study from r²SCAN's energies, in HSE06's gap of 3.0 eV, has (+3/+2) at 0.07 eV; (+2/+1) at 0.44 eV; (+1/0) at 1.15 eV. That puts (+3/+2) 2.96 eV, (+2/+1) 2.58 eV and (+1/0) 1.88 eV below HSE06's conduction-band bottom.", "At a charge of +2, with one unpaired electron and 92% of the atoms' spin on one Cr and one O, it has 6 O at 1.86 to 2.00 Å, where In had 6 O at 2.18 Å. At a charge of +1, with two unpaired electrons and 94% of the atoms' spin on one Cr, it has 6 O at 1.91 to 2.01 Å, where In had 6 O at 2.18 Å. At a charge of 0, with three unpaired electrons and 96% of the atoms' spin on one Cr, it has 6 O at 2.05 Å, where In had 6 O at 2.18 Å.", "The defect's own relaxation in DD-RSH-CAM gained 0.54 eV at +3, 0.84 eV at +2, 0.02 eV at +1 and 0.02 eV at 0.", "At a charge of +1 the defect can capture an electron from the conduction-band bottom, which frees 3.45 eV. Its luminescence isn't settled, since its levels aren't, so these numbers are only for information. The atoms then move, by 1.5 amu^½ Å in mass-weighted distance, and give 1.10 eV to phonons, so the emission peaks at 2.35 eV. Of that relaxation, 0.33 eV is the correction for the cell's size, mostly for the ions' polarisation beyond it. The motion and its forces are only those within the cell. By the forces that set off that motion, the phonons' mean energy is 73 meV, and so the Huang–Rhys factor is 15. That makes the band 0.67 eV wide at half its height in the cold, and 0.71 eV at 300 K. The two states' parabolas cross 1.3 eV up, which is the classical barrier to capture without light. Any error in DD-RSH-CAM's gap passes into these energies.", "At a charge of +1 at least one starting structure didn't settle, or moved atoms too far out for this cell, and is left out. Where Cr has a partly filled d or f shell, its levels are less sure, since its starting structures and spins come from semilocal functionals, and a hybrid too can misplace such a shell."]}, "run_times": ["HSE06 single point, with a search for lower states, in our DFT code (63 atoms): 171 s on 8 vCPUs (AMD EPYC).", "HSE06 relaxation, with a search for lower states, in our DFT code (63 atoms): 124 s on 8 vCPUs (AMD EPYC).", "HSE06 band edges of the host in our DFT code (7 atoms): 11 s on 16 vCPUs (AMD EPYC).", "HSE06 relaxation of the host's own cell in our DFT code (7 atoms): 36 s on 8 vCPUs (AMD EPYC).", "HSE06 band edges of the host in our DFT code (7 atoms): 19 s on 8 vCPUs (AMD EPYC).", "HSE06 relaxation, with a search for lower states, in our DFT code, 4 runs (63 atoms): 17 to 42 s each on one H200.", "HSE06 relaxation, with a search for lower states, in our DFT code (63 atoms): 33 s on one H100.", "DD-RSH-CAM single point, with a search for lower states, in our DFT code (63 atoms): 296 s on 8 vCPUs (AMD EPYC).", "DD-RSH-CAM relaxation, with a search for lower states, in our DFT code (63 atoms): 214 s on 8 vCPUs (AMD EPYC).", "DD-RSH-CAM band edges of the host in our DFT code (7 atoms): 19 s on 16 vCPUs (AMD EPYC).", "DD-RSH-CAM relaxation of the host's own cell in our DFT code (7 atoms): 60 s on 8 vCPUs (AMD EPYC).", "DD-RSH-CAM band edges of the host in our DFT code (7 atoms): 63 s on 8 vCPUs (Intel Xeon).", "DD-RSH-CAM relaxation, with a search for lower states, in our DFT code, 2 runs (63 atoms): 31 to 35 s each on one H200.", "DD-RSH-CAM relaxation, with a search for lower states, in our DFT code, 3 runs (63 atoms): 55 to 93 s each on one H100.", "HSE06 single point, with a search for lower states, in our DFT code (63 atoms): 19 s on one H200.", "DD-RSH-CAM single point, with a search for lower states, in our DFT code (63 atoms): 28 s on one H100."]}